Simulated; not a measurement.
{"formula": "ScMg5", "space_group": "Cmmm", "property": "optical response and colour of a metal", "method": {"name": "r²SCAN", "program": "dft", "known_error": "In our tests on 21 metals, its reflectance near 633 nm missed the measured one by 4 percentage points in the median, but by 19 to 28 in copper, TiN and AuAl₂, and in an earlier test by 38 in VN."}, "notes": ["The spectrum is that of independent particles, without local fields or spin–orbit coupling. The free electrons' damping isn't calculated, but taken as 0.1 eV. The transitions between bands are smeared by 0.1 eV, and their lifetimes, which would smooth peaks and dips, are left out.", "A reflectance is a flat surface's at normal incidence, and the colour is that of its mirror reflection in daylight. They and ε are means over polarisations. The film is free-standing and has that mean ε, and the sunlight is AM1.5G. The sphere is far smaller than the wavelength, and a value for a range is a mean over photon energy. The dip is the lowest clear local minimum from 390 to 750 nm, and its place is only rough.", "The lowest plasmon is taken as the first energy at which ε₁ rises through zero with an ε₂ under 2, or under 5 if that zero is sharp. The strongest peak of energy loss can lie far higher. Over 8 eV ε₁ often grazes zero, so the plasmon can be many eV wide, and another zero could have counted. Its energy hasn't been tested against measurement."], "structure": {"cell": {"a": 3.932, "b": 14.374, "c": 4.832}, "sites": [["Sc", "2a", 0, 0, 0], ["Mg", "2c", 0.5, 0, 0.5], ["Mg", "4i", 0, 0.3312, 0], ["Mg", "4j", 0, 0.1635, 0.5]], "relaxed_in": "r²SCAN", "starting_structure": "a calculated one from the Materials Project"}, "values": {"unscreened_plasma_energy_of_free_electrons_eV": 4.75, "least_unscreened_plasma_energy_over_polarisations_eV": 4.1, "polarisation_of_plasmon_and_onset": "along a", "lowest_plasmon_eV": 11.21, "interband_onset_eV": null, "reflectance_percent": {"450 nm": 67, "550 nm": 71, "633 nm": 70, "650 nm": 70}, "permittivity_at_633_nm": {"ε1": -15, "ε2": 21}, "dip_in_reflectance": {"wavelength_nm": 450, "reflectance_percent": 67}, "interband_ε2": {"0.5 eV": 106, "0.75 eV": 70, "1 eV": 41, "1.25 eV": 35, "1.5 eV": 28, "2 eV": 20, "3 eV": 10, "5 eV": 1.8}, "plasmonic_quality_−ε1/ε2_at_633_nm": 0.72, "colour_CIELAB": {"L*": 87, "a*": -1, "b*": 2, "C*": 3}, "sunlight_absorbed_by_an_opaque_piece_percent": 27, "daylight_through_a_10_nm_film_percent": 22, "width_of_hyperbolic_range_eV": 0.0, "absorption_of_a_small_sphere_in_water_um2_per_um3": {"400 to 700 nm": 14, "700 to 1350 nm": 3.6}, "mean_interband_ε2_from_800_to_2500_nm": 52}, "ground_state": {"method": "r²SCAN", "program": "dft", "energy_above_hull_meV_per_atom": 8, "magnetic_order": "none"}, "notes_on_the_results": {"notes": ["The free electrons' plasma energy is 4.75 eV (5.5 along a, 4.1 along b and 4.5 along c). The plasmon is given for light polarised along a, where the crystal conducts best. With the transitions between bands, the lowest plasmon lies at 11.21 eV, where that polarisation's ε₁ rises through zero and ε₂, with the free electrons' part, is 0.09.", "Up to 8 eV, the mean ε₂ of the transitions between bands has a local peak of 106 at 0.4 eV. For light polarised along a, the ε₂ of the transitions between bands is already over 1 at 0.3 eV, the lowest energy that is looked at, so no onset is given. A clear window, in which it stays under 1 just above the plasmon, is looked for only where the plasmon lies under 5 eV.", "At 633 nm, depending on the polarisation, it reflects 71% along a, 71% along b and 69% along c, a contrast of 3 points by the unrounded values.", "The absorption of a small sphere of it in water has no strong, clear peak between 0.5 and 5 eV, but rises to 217 μm² per μm³ by 5 eV. The sphere's plasmon needs ε₁ near −3.5 and a small ε₂.", "From 0.97 eV to 1.08 eV, ε₁ is negative for one polarisation and positive for another. But to count as hyperbolic it has to be larger in size than ε₂ in both, and no such range is 0.05 eV wide. Within that stretch it comes nearest at 1.04 eV, where ε is −38 + 33i along a, 3.1 + 57i along b and −34 + 39i along c.", "The remaining notes are on the crystal's structure and ground state.", "The crystal's relaxation began in space group Amm2 with 6 atoms in the primitive cell, and ended within 0.03 Å of the higher symmetry of space group Cmmm."]}, "run_times": {"this_property": ["r²SCAN single point with independent-particle optics (6 atoms, 450 k-points, 225-point k-mesh for the optics, 77 bands, k·p interpolation between the k-points): 55 s on 4 vCPUs (Intel Xeon)."]}}